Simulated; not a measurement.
{"property": "binding energies and charge levels of a defect pair", "host": "4H-SiC", "formula": "SiC", "space_group": "P6_3mc", "defect": "Al on a site of Si next to an interstitial O", "symbol": "Al_Si–O_i", "method": "The defects' values and the gaps are calculated by DFT, and not measured. The main ones are the hybrid HSE06's, with r²SCAN's beside them where those were obtained. The program is the DFT code, a plane-wave PAW code, at 420 eV, with one mean-value k-point in each supercell. In every functional the cell is held at r²SCAN's lattice, and the host's sites and the distances between them are r²SCAN's. At each charge r²SCAN relaxed many starts in the small cell (sites, bonds made or broken, spins and random moves), and the best of those in the main cell. HSE06 then relaxed the best few at the charges that might be stable, with further starts where a carrier might settle on one atom. In the main cell the lowest states' energies add r²SCAN's change from that k-point to a 2×2×2 mesh. Charged cells have Kumagai and Oba's correction (Phys. Rev. B 89, 195205), by our own code, with the static permittivity. Band edges are the perfect crystal's in the same functional, a hybrid's from a coarse mesh plus r²SCAN's change to a fine one, and they aren't shifted to the measured gap. As a check of the size, r²SCAN's lowest structures were relaxed again in the large cell. There is no spin–orbit coupling, dispersion term or vibrational energy. Each run's spin is collinear and fixed. Open shells with no net spin were tried only on dangling bonds in a covalent crystal, or where some moments had turned over by themselves. Holes on separate anions were mostly tried only with parallel spins, so their net spin is undecided.", "known_error": "Against 60 measured levels of pairs, most of them in Si and none a deep one in an oxide, this method's HSE06 missed by 0.09 eV on average and by at most 0.42, so close levels or spins may be in the wrong order, and 14 of the 60 came out metastable or at or beyond a band's edge. Against 18 measured binding energies HSE06 missed by 0.21 eV on average and by at most 0.74, nearly always binding too strongly. Other functionals' values weren't checked against measurements. Levels in wide-gap oxides and nitrides are probably less sure, since they move with the share of exact exchange. The large cell moved about 95% of r²SCAN's levels and bindings by 0.09 eV or less, though it tends to move a layered host's further. Searching 61 defects again, with three times the random moves, found a lower state in HSE06 for 5 of them, by 0.2 to 0.5 eV, and at 7 of 183 stable charges.", "definitions": "The two parts are nearest neighbours of their kinds of site, and an interstitial lies beside its partner or on an atom beside it. A binding energy is the separate parts' energy less the pair's, so it's positive where they attract. At a fixed charge the parts share it in the cheapest way that their counted states allow, which may leave a hole (h⁺) or an electron (e⁻) to the crystal. At a given Fermi level each has its own stable charge, and electrons come and go at that level. A neutral defect is the lowest of its neutral state and its charged ones with their carriers given to the crystal, at the band's edge or self-trapped. Each charge has the lowest sites, shape and spin that were found for it, so a level may join states on unlike sites. Levels are thermodynamic. Stable charges, structures and unlabelled values are HSE06's. A level at or just beyond an edge is of a localised state, and may lie inside the real gap, above all where HSE06's is too narrow. Another functional's values are for the same charges, from its own valence band, and may lie outside its own gap. They're left out where no such state was obtained in it, or its lowest isn't counted. A state isn't counted if a carrier has over 30% of its weight spread on the far half of the atoms, so shallow, hydrogen-like levels are missing, and such a donor or acceptor shows as charged across the gap. Nor is one in which the host breaks down at an extreme charge, by joining its anions with more holes than the parts bring or by further atoms leaving their sites, though most that have a milder charge's shape do count, as do most pairs with v_O at +2. Such states weren't searched in full. A state's energy is its cell's less the perfect cell's, with its electrons exchanged at the valence band's top and no reservoir for its atoms. Its nearest atoms are in Å from its middle. An atom's moment is the spin in its share of the cell, which can be a neighbour's dangling bond's. A small v is a vacancy.", "notes_with_values_in_HSE06_unless_they_name_another_method": [], "band_gap_eV": {"HSE06": 3.14, "r2SCAN": 2.6}, "binding_energies": {"at_fixed_charge": [{"reaction": "Al_Si(0) + O_i(+1) → Al_Si–O_i(+1)", "binding_eV": {"HSE06": 1.4}}, {"reaction": "Al_Si(-1) + O_i(+1) → Al_Si–O_i(0)", "binding_eV": {"HSE06": 1.25, "r2SCAN": 1.24, "r2SCAN_in_the_large_cell": 1.24}}, {"reaction": "Al_Si(-1) + O_i(0) → Al_Si–O_i(-1)", "binding_eV": {"HSE06": 0.19, "r2SCAN": 0.2, "r2SCAN_in_the_large_cell": 0.28}}, {"reaction": "Al_Si(-1) + O_i(-2) → Al_Si–O_i(-3)", "binding_eV": {"HSE06": -0.69, "r2SCAN": -0.64, "r2SCAN_in_the_large_cell": -0.61}}], "by_fermi_level_in_HSE06": [{"fermi_level": "the valence band's top", "reaction": "Al_Si(0) + O_i(+1) → Al_Si–O_i(+1)", "binding_eV": {"HSE06": 1.4}}, {"fermi_level": "mid-gap", "reaction": "Al_Si(-1) + O_i(0) → Al_Si–O_i(-1)", "binding_eV": {"HSE06": 0.19}}, {"fermi_level": "the conduction band's bottom", "reaction": "Al_Si(-1) + O_i(-2) → Al_Si–O_i(-3)", "binding_eV": {"HSE06": -0.69}}], "between_neutral_defects_in_HSE06": {"binding_eV": {"HSE06": 1.46}, "with_their_carriers_in_the_crystal": []}}, "stable_charges_in_HSE06": [1, 0, -1, -3], "charge_transition_levels": [{"transition": "(+1/0)", "above_valence_band_eV": {"HSE06": 0.32, "r2SCAN": -0.02, "r2SCAN_in_the_large_cell": -0.02}, "below_conduction_band_in_HSE06_eV": 2.82}, {"transition": "(0/-1)", "above_valence_band_eV": {"HSE06": 1.43, "r2SCAN": 1.11, "r2SCAN_in_the_large_cell": 1.05}, "below_conduction_band_in_HSE06_eV": 1.71}, {"transition": "(-1/-3)", "above_valence_band_eV": {"HSE06": 2.93, "r2SCAN": 2.44, "r2SCAN_in_the_large_cell": 2.46}, "below_conduction_band_in_HSE06_eV": 0.21}], "levels_of_metastable_charges_between": [{"transition": "(-2/-3)", "above_valence_band_eV": {"HSE06": 2.17, "r2SCAN": 1.72}, "below_conduction_band_in_HSE06_eV": 0.97}], "parts_alone": {"Al_Si": {"stable_charges_in_HSE06": [0, -1], "charge_transition_levels": [{"transition": "(0/-1)", "above_valence_band_eV": {"HSE06": 0.16}, "below_conduction_band_in_HSE06_eV": 2.98}]}, "O_i": {"stable_charges_in_HSE06": [1, 0, -2], "charge_transition_levels": [{"transition": "(+1/0)", "above_valence_band_eV": {"HSE06": 0.37, "r2SCAN": 0.06, "r2SCAN_in_the_large_cell": 0.1}, "below_conduction_band_in_HSE06_eV": 2.77}, {"transition": "(0/-2)", "above_valence_band_eV": {"HSE06": 2.49, "r2SCAN": 2.01, "r2SCAN_in_the_large_cell": 2.01}, "below_conduction_band_in_HSE06_eV": 0.65}], "levels_of_metastable_charges_between": [{"transition": "(-1/-2)", "above_valence_band_eV": {"HSE06": 1.64, "r2SCAN": 1.19}, "below_conduction_band_in_HSE06_eV": 1.5}]}}, "states": [{"method": "HSE06, with r²SCAN's change to the finer mesh in its energy", "charge": 3, "stable_for_fermi_levels_eV": null, "net_spin_μB": 0, "structure": "One Al lies 0.85 Å from a 4-fold site of Si, with 1 O at 1.72 Å, 4 C at 1.97 to 2.24 Å and 3 Si at 2.57 to 2.58 Å. One O lies 0.87 Å from a 4-fold site of Si, with 1 C at 1.24 Å and 1 Al at 1.72 Å. Those two atoms are 1.72 Å apart.", "energy_eV": {"HSE06": -462.223}, "of_which_Kumagai_Oba_correction_eV": 1.433}, {"method": "HSE06, with r²SCAN's change to the finer mesh in its energy", "charge": 2, "stable_for_fermi_levels_eV": null, "net_spin_μB": 1, "structure": "One Al lies 0.50 Å from a 4-fold site of Si, with 4 C at 1.92 to 2.02 Å. One O lies 0.60 Å from a 4-fold site of C, with 1 C at 1.30 Å and 2 Si at 1.89 Å. Those two atoms are 2.66 Å apart. Of the host's other atoms, these have drawn apart: Si–C from 1.89 to 2.67 Å and Si–C from 1.89 to 2.66 Å. Its largest moments, in μB, are 0.24 on C, 0.17 on C, 0.16 on C and 0.11 on O.", "energy_eV": {"HSE06": -463.115}, "of_which_Kumagai_Oba_correction_eV": 0.728}, {"method": "HSE06, with r²SCAN's change to the finer mesh in its energy", "charge": 1, "stable_for_fermi_levels_eV": [0.0, 0.32], "net_spin_μB": 0, "structure": "One Al lies on a 4-fold site of Si, with 3 C at 1.91 to 1.96 Å and 1 O at 1.95 Å. One O lies 0.74 Å from a 4-fold site of C, with 1 C at 1.30 Å, 1 Si at 1.74 Å and 1 Al at 1.95 Å. Those two atoms are 1.95 Å apart. Of the host's other atoms, these have drawn apart: Si–C from 1.89 to 2.64 Å.", "energy_eV": {"HSE06": -464.608}, "of_which_Kumagai_Oba_correction_eV": 0.21, "nearest_atoms": ["Al 0.00 0.78 0.58", "O 0.00 -0.78 -0.58", "C 0.00 -1.72 0.32", "Si -0.01 -1.19 -2.27", "C -1.65 1.46 -0.10", "C 1.65 1.46 -0.10", "C 0.00 0.43 2.51", "C 0.00 0.59 -2.68"], "next_state_found": {"method": "HSE06, with r²SCAN's change to the finer mesh in its energy", "higher_by_eV": {"HSE06": 0.13}, "net_spin_μB": 0, "structure": "One O lies 0.73 Å from a 4-fold site of C, with 1 C at 1.30 Å, 1 Si at 1.76 Å and 1 Al at 1.92 Å. One Al lies 0.30 Å from a 4-fold site of Si, with 1 O at 1.92 Å and 3 C at 1.92 to 1.93 Å. Those two atoms are 1.92 Å apart. Of the host's other atoms, these have drawn apart: C–Si from 1.88 to 2.60 Å."}}, {"method": "HSE06, with r²SCAN's change to the finer mesh in its energy", "charge": 0, "stable_for_fermi_levels_eV": [0.32, 1.43], "net_spin_μB": 1, "structure": "One Al lies on a 4-fold site of Si, with 1 O at 1.87 Å and 4 C at 1.93 to 2.36 Å. One O lies 0.84 Å from a 4-fold site of C, with 1 C at 1.36 Å, 1 Si at 1.67 Å and 1 Al at 1.87 Å. Those two atoms are 1.87 Å apart. Of the host's other atoms, these have drawn apart: Si–C from 1.89 to 2.62 Å. Its largest moments, in μB, are 0.65 on C.", "energy_eV": {"HSE06": -464.29}, "of_which_Kumagai_Oba_correction_eV": 0, "nearest_atoms": ["Al 0.00 0.70 0.62", "O 0.00 -0.70 -0.62", "C 0.00 -1.64 0.36", "Si 0.00 -1.17 -2.22", "C -1.63 1.47 -0.06", "C 1.64 1.47 -0.06", "C 0.00 0.47 2.58", "C 0.00 0.61 -2.66"], "next_state_found": {"method": "HSE06, with r²SCAN's change to the finer mesh in its energy", "higher_by_eV": {"HSE06": 0.07}, "net_spin_μB": 1, "structure": "One Al lies on a 4-fold site of Si, with 1 O at 1.85 Å and 4 C at 1.93 to 2.44 Å. One O lies 0.82 Å from a 4-fold site of C, with 1 C at 1.37 Å, 1 Si at 1.68 Å and 1 Al at 1.85 Å. Those two atoms are 1.85 Å apart. Of the host's other atoms, these have drawn apart: Si–C from 1.88 to 2.58 Å. Its largest moments, in μB, are 0.66 on C."}}, {"method": "HSE06, with r²SCAN's change to the finer mesh in its energy", "charge": -1, "stable_for_fermi_levels_eV": [1.43, 2.93], "net_spin_μB": 0, "structure": "One Al lies on a 4-fold site of Si, with 4 C at 1.99 to 2.07 Å and 1 O at 2.22 Å. One O lies between the sites, with 1 C at 1.40 Å, 1 Si at 1.60 Å and 1 Al at 2.22 Å. Those two atoms are 2.22 Å apart. Of the host's other atoms, these have drawn apart: C–Si from 1.89 to 2.79 Å.", "energy_eV": {"HSE06": -462.863}, "of_which_Kumagai_Oba_correction_eV": 0.134, "nearest_atoms": ["Al 0.00 0.26 1.08", "O 0.00 -0.26 -1.08", "C 0.00 0.78 -2.03", "Si -0.01 -1.85 -1.09", "C -1.61 1.29 0.55", "C 1.62 1.31 0.55", "C 0.00 -1.74 0.73", "C 0.00 0.33 3.15", "Si -1.60 1.41 -1.30", "Si 1.61 1.42 -1.31"], "next_state_found": {"method": "HSE06, with r²SCAN's change to the finer mesh in its energy", "higher_by_eV": {"HSE06": 0.04}, "net_spin_μB": 0, "structure": "One Al lies on a 4-fold site of Si, with 1 O at 1.91 Å and 4 C at 1.98 to 1.99 Å. One O lies 0.94 Å from a 4-fold site of C, with 1 C at 1.41 Å, 1 Si at 1.60 Å and 1 Al at 1.91 Å. Those two atoms are 1.91 Å apart. Of the host's other atoms, these have drawn apart: Si–C from 1.89 to 2.74 Å."}}, {"method": "HSE06, with r²SCAN's change to the finer mesh in its energy", "charge": -2, "stable_for_fermi_levels_eV": null, "net_spin_μB": 1, "structure": "One O lies 0.97 Å from a 4-fold site of C, with 1 C at 1.41 Å, 1 Si at 1.63 Å and 1 Al at 1.92 Å. One Al lies on a 4-fold site of Si, with 1 O at 1.92 Å and 4 C at 1.98 to 1.99 Å. Those two atoms are 1.92 Å apart. Of the host's other atoms, these have drawn apart: Si–C from 1.89 to 2.78 Å. Its largest moments, in μB, are 0.16 on Si.", "energy_eV": {"HSE06": -459.173}, "of_which_Kumagai_Oba_correction_eV": 0.535}, {"method": "HSE06, with r²SCAN's change to the finer mesh in its energy", "charge": -3, "stable_for_fermi_levels_eV": [2.93, 3.14], "net_spin_μB": 0, "structure": "One Al lies on a 4-fold site of Si, with 1 O at 1.84 Å and 4 C at 2.03 to 2.06 Å. One O lies between the sites, with 3 Si at 1.75 to 1.78 Å and 1 Al at 1.84 Å. Those two atoms are 1.84 Å apart.", "energy_eV": {"HSE06": -456.998}, "of_which_Kumagai_Oba_correction_eV": 1.353, "nearest_atoms": ["Al 0.00 -0.86 -0.32", "O 0.00 0.86 0.32", "Si 0.00 0.84 2.08", "Si 1.45 1.67 -0.30", "Si -1.45 1.67 -0.31", "C 0.00 -2.78 -0.99", "C -1.71 -0.04 -1.08", "C 1.71 -0.03 -1.08", "C 0.00 -1.04 1.73", "C -1.65 1.79 1.63", "C 1.65 1.79 1.64", "C 0.00 2.72 -1.06"], "next_state_found": {"method": "HSE06, with r²SCAN's change to the finer mesh in its energy", "higher_by_eV": {"HSE06": 0.02}, "net_spin_μB": 0, "structure": "One Al lies on a 4-fold site of Si, with 1 O at 1.82 Å and 4 C at 2.03 to 2.05 Å. One O lies between the sites, with 3 Si at 1.77 Å and 1 Al at 1.82 Å. Those two atoms are 1.82 Å apart."}}], "search": {"charges_tried": [-5, -4, -3, -2, -1, 0, 1, 2, 3], "r2SCAN_relaxations_in_the_small_cell": 554, "r2SCAN_relaxations_in_the_main_cell": 60, "HSE06_relaxations": 25}, "host_crystal": {"lattice": "relaxed in r²SCAN", "primitive_cell_Å": ["3.0775 0.0000 0.0000", "-1.5388 2.6652 0.0000", "0.0000 0.0000 10.0765"], "atoms_Å": ["Si 0.0000 0.0000 10.0762", "Si 0.0000 0.0000 5.0380", "Si 0.0000 1.7768 2.5194", "Si 1.5388 0.8884 7.5577", "C 0.0000 0.0000 1.8885", "C 0.0000 0.0000 6.9268", "C 0.0000 1.7768 4.4143", "C 1.5388 0.8884 9.4526"], "static_permittivity_in_r2SCAN_xx_yy_zz": [9.7, 9.7, 10.4], "supercells": {"small": {"atoms": 96, "nearest_image_Å": 10.7}, "main": {"atoms": 160, "nearest_image_Å": 12.3, "matrix": [[0, 4, 0], [2, -1, -1], [-5, -2, 0]], "k_point": [0.188, 0.145, 0.25]}, "large": {"atoms": 320, "nearest_image_Å": 15.9}}}, "run_times": ["search of many r²SCAN relaxations, four at a time, in the small cell, 14 runs (96 to 97 atoms): 547 to 1,360 s each on 16 vCPUs (AMD EPYC).", "r²SCAN relaxation, in the main cell, 61 runs: 28 to 191 s each on 8 vCPUs (AMD EPYC, Intel Xeon).", "HSE06 band edges, in the primitive cell (8 atoms): 8 s on 32 vCPUs (AMD EPYC).", "r²SCAN band edges, in the primitive cell, 2 runs (8 atoms): 6 to 10 s each on 32 vCPUs (AMD EPYC).", "HSE06 relaxation, in the main cell, 26 runs: 5 to 16 s each on one H100.", "r²SCAN single point, in the main cell on 2×2×2 k-points, 35 runs: 32 to 97 s each on 16 vCPUs (AMD EPYC).", "r²SCAN single point, in the main cell, 16 runs: 22 to 56 s each on 8 vCPUs (AMD EPYC).", "r²SCAN relaxation, in the large cell: 31 s on 32 vCPUs (AMD EPYC).", "r²SCAN relaxation, in the large cell, 4 runs: 4 to 7 s each on one H100."]}